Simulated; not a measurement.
{"formula": "MoPt9Zn2", "space_group": "P4/mmm", "property": "orbital make-up of the electronic states", "method": {"name": "r²SCAN, with Löwdin's projections of the states", "program": "our DFT code", "known_error": "In our tests on 61 crystals, our DFT code and VASP agreed within 0.05 eV on a centre and 1 point on a share nine times in ten, but another choice of orbitals often changes a share by 10 to 60% of itself, and typically moves a centre by 0.1 eV, or by 0.3 for an early metal's d and 0.7 for a metal's p."}, "notes": ["Our DFT code projects the states on free atoms' orbitals, made orthogonal by Löwdin's method, and our own script averages over energy, so counts and shares are approximate.", "A shell's centre is the mean energy of the middle 80% of its filled states, over all its element's atoms, and its marks are the means around their 10% and 90% points. Its count includes its share of the bonds, so a formally empty shell has one too.", "In our tests against measurement (in arXiv:1505.05245 and arXiv:2007.11150), r²SCAN put the d states of Zn and Cd 1.6 to 3.2 eV too high.", "Energies are from the Fermi level, and states are counted down to −12 eV, or −17 for Mo 4d and Zn 3d. A shell may have gaps between its marks, so its centre is a mean and needn't be a level. Weight in a distant band can pull a mark far out, and the centre too.", "Densities of states are of both spins, and are converged to about 5%, except beside narrow peaks and in dips. Those at the Fermi level are averaged over about 0.1 eV, so beside a steep edge they take in its tail.", "The rest of the states lies in shells that aren't named, such as most elements' outer s, or in no orbital, as between the atoms. Most metals' empty p shells aren't projected on, so their neighbours' counts and shares take in part of that weight.", "These states are calculated without spin–orbit coupling, which would split Pt 5d."], "caution": "The crystal's structure or ground state is in some doubt; see the notes after the results.", "structure": {"cell": {"a": 3.913, "c": 11.687}, "sites": [["Mo", "1a", 0, 0, 0], ["Pt", "1c", 0.5, 0.5, 0], ["Pt", "2e", 0, 0.5, 0.5], ["Pt", "2h", 0.5, 0.5, 0.3335], ["Pt", "4i", 0, 0.5, 0.1652], ["Zn", "2g", 0, 0, 0.3395]], "relaxed_in": "r²SCAN", "starting_structure": "a calculated one from the Alexandria database"}, "values": {"filled_shells": {"Mo 4d": {"electrons_per_atom": 5.1, "centre_eV": -3.57, "lower_mark_eV": -6.7, "upper_mark_eV": -0.5}, "Pt 5d": {"electrons_per_atom": 9.0, "centre_eV": -3.6, "lower_mark_eV": -6.3, "upper_mark_eV": -1.1}, "Zn 3d": {"electrons_per_atom": 10.0, "centre_eV": -7.11, "lower_mark_eV": -7.5, "upper_mark_eV": -5.8}}, "states_at_the_fermi_level_per_eV_per_atom": 0.69, "mean_states_per_eV_per_atom_in_ranges_from_the_fermi_level": {"−1.5 to 0 eV": 0.86, "−0.3 to 0 eV": 0.75, "0 to 0.3 eV": 0.58, "0 to 1.5 eV": 0.58}, "shares_at_the_fermi_level_percent": {"Pt 5d": 79, "Mo 4d": 13, "the rest": 8}, "states_at_the_fermi_level_per_eV_per_atom_of_its_element": {"Mo 4d": 1.08, "Pt 5d": 0.73, "Zn 3d": 0.008}}, "ground_state": {"method": "r²SCAN", "program": "our DFT code", "energy_above_hull_meV_per_atom": 0, "magnetic_order": "ferromagnetic", "kind_of_order_is_decided_in_this_method": false}, "notes_on_the_results": {"notes": ["Within 1.5 eV of the Fermi level the density of states, per eV and atom and averaged over about 0.1 eV, is highest (1.25) at the lower end of that range. Within 1.5 eV of the Fermi level it is lowest (0.42) at the upper end of that range.", "The remaining notes are on the crystal's structure and ground state.", "The magnetic order is undecided, since the lowest states are too close to rank with confidence. DFT often gives a metal weak moments that the real one lacks, so this one's may not be real."]}, "run_times": {"this_property": ["Our DFT code, r²SCAN single point with density of states, 2 runs (12 atoms, 1,734-point k-mesh for the density of states, spin-polarised): 46 s (243 k-points) and 79 s (980 k-points) on 16 vCPUs (AMD EPYC)."]}}